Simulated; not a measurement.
{"formula": "Tl2Sc2UTe6", "space_group": "C2/m", "property": "band gap", "method": {"name": "HSE06, without phonons or spin–orbit coupling", "program": "dft", "known_error": "We have no test on such magnets, and in our tests on four magnetic dioxides of actinides HSE06 missed the measured gap by 0.3 eV on average."}, "notes": ["Whether the gap is direct is judged in the zone of the magnetic cell, which is twice as large as the crystal's primitive cell and folds its bands.", "Spin–orbit coupling, which is left out, splits a partly filled f shell, and may change this gap markedly.", "The remaining notes are on the crystal's structure and ground state.", "A partly filled 5f shell has several states in r²SCAN, and a calculation can end in one that is up to 0.1 eV per atom above the lowest, with another gap and another ranking of the magnetic orders.", "The ground state's moments on uranium are the spins alone, without the orbital moments that spin–orbit coupling brings. The real moments on uranium, and their order, may be quite different, or they may vanish.", "r²SCAN+rVV10 can choose the wrong magnetic order, or give one to a crystal that really has none."], "caution": "Some of these results are doubtful; see the notes after them.", "values": {"band_gap_eV": 1.22, "gap_type": "indirect", "least_direct_gap_eV": 1.3, "band_gap_with_spin_orbit_eV": null}, "structure": {"cell": {"a": 7.332, "b": 12.832, "c": 8.432, "beta": 106.8}, "sites": [["Tl", "4g", 0, 0.1609, 0], ["Sc", "4h", 0, 0.3308, 0.5], ["U", "2c", 0, 0, 0.5], ["Te", "4i", 0.2795, 0, 0.2914], ["Te", "8j", 0.242, 0.1714, 0.7104]], "relaxed_in": "r²SCAN+rVV10", "starting_structure": "a calculated one from the Alexandria database"}, "ground_state": {"method": "r²SCAN+rVV10", "program": "dft", "energy_above_hull_meV_per_atom": 36, "band_gap_eV": 0.58, "band_gap_with_spin_orbit_eV": 0.43, "magnetic_order": "antiferromagnetic"}, "notes_on_the_results": {"notes": ["HSE06's state is the lower of two that were found with the d or f orbitals filled differently, by 31 meV per atom.", "HSE06 with spin–orbit coupling isn't set up here for magnets. The change that the coupling makes in r²SCAN+rVV10 would leave a gap of 1.07 eV, but what it does to this partly filled shell there needn't hold in HSE06.", "The remaining notes are on the crystal's structure and ground state.", "In its magnetic order, a distortion strains the crystal by up to 0.4%, which is averaged out in the structure that is given.", "The ground state's band edges weren't searched for again with spin–orbit coupling, so its gap with that may be too wide."]}, "run_times": {"this_property": ["HSE06 single point with band energies, with its SCF unconverged, 2 runs (22 atoms, 12 k-points, bands at 8 k-points, spin-polarised): 4.1 to 6.9 min each on 32 vCPUs (Intel Xeon).", "HSE06 single point with band energies, 2 runs (22 atoms, 12 k-points, bands at 8 k-points, spin-polarised): 75 min to 1.7 h each on 32 vCPUs (Intel Xeon).", "PBEsol+U single point, 2 runs (22 atoms, 4 k-points, spin-polarised): 34 s to 9.7 min each on 4 vCPUs (Intel Xeon).", "PBEsol+U search for the lowest filling of the orbitals (22 atoms, 4 k-points, spin-polarised, light settings): 16 min on 4 vCPUs (Intel Xeon).", "Together these used 104 vCPU-hours."]}}